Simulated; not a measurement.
{"formula": "Ir", "space_group": "Fm-3m", "property": "sound speeds, the Debye temperature, and rough estimates of the thermal conductivity", "method": {"name": "Christoffel's equation for sound, starting from the crystal as relaxed in PBE", "program": "dft", "run_in": "PBE", "by_quantity": ["Debye temperature, longitudinal speed of sound, transverse speed of sound: PBE, from the elastic constants"], "in_general": "The elastic constants, from strained cells in the ground state's own method, give the speeds and the Debye temperature. Cahill's model gives the conductivity of a glass, and Slack's formula a rough one for the crystal, with no scattering calculated and the anharmonicity guessed from Poisson's ratio. In our test on 51 measured crystals, with r²SCAN's elastic constants, Slack's was typically off by a factor of 2.6, either way. The ground state's own program gives the stresses. Our own scripts fit the elastic constants to them, and apply the published formulas."}, "structure": {"cell": {"a": 3.871}, "sites": [["Ir", "4a", 0, 0, 0]], "relaxed_in": "PBE", "starting_structure": "a measured one from the Crystallography Open Database"}, "values": {"longitudinal_sound_speed_of_a_polycrystal_in_km/s": 5.41, "shear_sound_speed_of_a_polycrystal_in_km/s": 3.17, "Debye_mean_of_the_sound_speeds_in_km/s": 3.5, "highest_sound_speed_in_any_direction_in_km/s": 5.6, "lowest_sound_speed_in_any_direction_in_km/s": 2.84, "acoustic_impedance_of_a_polycrystal_in_MRayl": 119.1, "Debye_temperature_from_the_elastic_constants_in_K": 428, "least_lattice_thermal_conductivity_at_300_K_by_Cahill's_model_in_W/(m_K)": 0.97, "lattice_thermal_conductivity_at_300_K_by_Slack's_formula_in_W/(m_K)": null}, "notes_on_the_results": {"notes": ["Sound, from the elastic constants by the DFT code's PBE: in a polycrystal 5.41 km/s lengthwise and 3.17 in shear, from a bulk modulus of 350 GPa, a shear modulus of 221 GPa and a density of 22.02 g/cm³. Its acoustic impedance is 119.1 MRayl.", "The three waves' speeds in km/s are 5.16, 3.41 and 3.41 along a. Over all directions they range from 2.84 to 5.60.", "Debye temperature: 428 K, from a mean speed of 3.50 km/s, which is over the single crystal's directions and weights the slowest waves most.", "Cahill's model gives 0.97 W/(m K) at 300 K for the conductivity that its lattice would have as a glass, which is roughly the least that it could have.", "In PBE it is a metal, whose electrons carry and scatter heat, so Slack's estimate is left out."]}, "run_times": {"this_calculation": ["PBE relaxation in a fixed cell for the elastic constants, 2 runs (1 atom, 30×30×30 k-mesh, 1 step): 8 to 10 s each on 4 vCPUs (AMD EPYC)."]}}